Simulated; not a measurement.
{"formula": "C9H13Cl2NO2", "space_group": "P2_1", "property": "orbital make-up of the electronic states", "method": {"name": "r²SCAN+rVV10, with Löwdin's projections of the states", "program": "our DFT code", "known_error": "In our tests on 61 crystals, our DFT code and VASP agreed within 0.05 eV on a centre and 1 point on a share nine times in ten, but another choice of orbitals often changes a share by 10 to 60% of itself, and typically moves a centre by 0.1 eV, or by 0.3 for an early metal's d and 0.7 for a metal's p."}, "notes": ["Our DFT code projects the states on free atoms' orbitals, made orthogonal by Löwdin's method, and our own script averages over energy, so counts and shares are approximate.", "A shell's centre is the mean energy of the middle 80% of its filled states, over all its element's atoms, and its marks are the means around their 10% and 90% points. Its count includes its share of the bonds, so a formally empty shell has one too.", "Energies are from the valence-band top, and states are counted down to −12 eV. A shell may have gaps between its marks, so its centre is a mean and needn't be a level. Weight in a distant band can pull a mark far out, and the centre too.", "The shares of the highest filled and the lowest empty state are means over any states that are degenerate with them. Those within 0.3 eV can differ, since a flatter band nearby can outweigh that state.", "The rest of the states lies in shells that aren't named, such as most elements' outer s, or in no orbital, as between the atoms.", "The remaining notes are on the crystal's structure and ground state.", "In a crystal of molecules, the gap in r²SCAN+rVV10 was typically 35 to 45% narrower than by G₀W₀ in our tests."], "caution": "Some of these results are doubtful; see the notes after them.", "structure": {"cell": {"a": 5.832, "b": 10.449, "c": 8.443, "beta": 100.44}, "sites": [["C", "2a", 0.0626, 0, 0.1933], ["C", "2a", 0.1076, 0.8377, 0.4777], ["C", "2a", 0.1205, 0.3981, 0.7947], ["C", "2a", 0.1324, 0.3711, 0.6188], ["C", "2a", 0.297, 0.9576, 0.2891], ["C", "2a", 0.3372, 0.0008, 0.7444], ["C", "2a", 0.3841, 0.0192, 0.5698], ["C", "2a", 0.3873, 0.8655, 0.8209], ["C", "2a", 0.3978, 0.3021, 0.2139], ["H", "2a", 0.0125, 0.0917, 0.2406], ["H", "2a", 0.0734, 0.3105, 0.8525], ["H", "2a", 0.0796, 0.0153, 0.0681], ["H", "2a", 0.0974, 0.8252, 0.604], ["H", "2a", 0.1721, 0.7482, 0.435], ["H", "2a", 0.1986, 0.4556, 0.5649], ["H", "2a", 0.2516, 0.292, 0.6083], ["H", "2a", 0.2912, 0.4278, 0.86], ["H", "2a", 0.26, 0.3704, 0.224], ["H", "2a", 0.3364, 0.2319, 0.1206], ["H", "2a", 0.3483, 0.8663, 0.2421], ["H", "2a", 0.4342, 0.0273, 0.2855], ["H", "2a", 0.4441, 0.2522, 0.3298], ["O", "2a", 0.2578, 0.8194, 0.9019], ["O", "2a", 0.4886, 0.6068, 0.458], ["N", "2a", 0.2777, 0.9371, 0.458], ["Cl", "2a", 0.0453, 0.0493, 0.7454], ["Cl", "2a", 0.4704, 0.6021, 0.1222]], "relaxed_in": "r²SCAN+rVV10", "starting_structure": "a measured one from the Crystallography Open Database"}, "values": {"filled_shells": {"C 2p": {"electrons_per_atom": 2.7, "centre_eV": -4.67, "lower_mark_eV": -8.6, "upper_mark_eV": -1.7}, "H 1s": {"electrons_per_atom": 0.7, "centre_eV": -4.57, "lower_mark_eV": -9.2, "upper_mark_eV": -1.8}, "O 2p": {"electrons_per_atom": 4.6, "centre_eV": -3.17, "lower_mark_eV": -6.5, "upper_mark_eV": -0.3}, "N 2p": {"electrons_per_atom": 3.3, "centre_eV": -4.53, "lower_mark_eV": -10.1, "upper_mark_eV": -0.1}, "Cl 3p": {"electrons_per_atom": 5.0, "centre_eV": -2.81, "lower_mark_eV": -6.4, "upper_mark_eV": -1.5}}, "shares_within_0.3_eV_of_the_valence_band_top_percent": {"N 2p": 37, "O 2p": 29, "C 2p": 21, "H 1s": 8, "Cl 3p": 3, "the rest": 2}, "shares_within_0.3_eV_of_the_conduction_band_bottom_percent": {"C 2p": 47, "O 2p": 25, "Cl 3p": 13, "H 1s": 6, "the rest": 8}, "shares_of_the_highest_filled_state_percent": {"N 2p": 42, "O 2p": 25, "C 2p": 21, "H 1s": 8, "Cl 3p": 2, "the rest": 2}, "shares_of_the_lowest_empty_state_percent": {"C 2p": 47, "O 2p": 25, "Cl 3p": 13, "H 1s": 6, "the rest": 9}}, "ground_state": {"method": "r²SCAN+rVV10", "program": "our DFT code", "energy_above_hull_meV_per_atom": 234, "magnetic_order": "none"}, "notes_on_the_results": {"notes": ["What a shell has below the lowest energy that is counted, as in the 2s bands of N, O and F, is left out, so its count can be short. That limit may run through a band here, so the marks and centres of N 2p may depend on it."]}, "run_times": {"this_property": ["Our DFT code, r²SCAN+rVV10 single point with density of states (54 atoms, 45 k-points, 420-point k-mesh for the density of states): 2.7 min on 16 vCPUs (AMD EPYC)."]}}